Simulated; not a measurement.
{"formula": "Sr2YMoO6", "space_group": "C2/m", "property": "lattice thermal conductivity", "of": {"temperature_K": 300}, "method": {"name": "harmonic phonons by finite displacements in r²SCAN+U", "program": "Our DFT code for the forces and phonopy 4.13 for the interpolation, with our own scripts for the force constants and sums", "known_error": "In our tests of r²SCAN, 11 of 136 crystals with a measured structure had an imaginary mode, and in 7 crystals whose lowest mode was at 20i to 73i cm⁻¹, VASP's lay within 9 cm⁻¹ of it."}, "notes": ["Its magnetic state has less symmetry than its space group, as has any distortion that comes with it, which can split modes, and where it makes two kinds of one named point, the softer is listed.", "Wavevectors q are in the reciprocal axes of the conventional cell.", "The remaining notes are on the crystal's structure and ground state.", "The gap in r²SCAN+U may be too narrow, but a U on Mo or W can also open a gap in a crystal that is really a metal.", "r²SCAN+U can choose the wrong magnetic order, or give one to a crystal that really has none.", "A U can give moments to a compound with one d electron that really has none, as it does the metal SrVO₃, and VO₂, whose ions really pair."], "caution": "Some of these results are doubtful; see the notes after them.", "values": {"conductivity_W_per_m_K": null}, "structure": {"cell": {"a": 9.956, "b": 5.865, "c": 5.883, "beta": 125.62}, "sites": [["Sr", "4i", 0.2477, 0, 0.7316], ["Y", "2a", 0, 0, 0], ["Mo", "2d", 0, 0.5, 0.5], ["O", "4i", 0.2726, 0, 0.1864], ["O", "8j", 0.049, 0.2604, 0.3128]], "relaxed_in": "r²SCAN+U (U = 2.7 eV on Mo)", "starting_structure": "a calculated one, made by putting other elements into a structure from the Materials Project or the Crystallography Open Database and relaxing it with the learned potential PET-OMat"}, "ground_state": {"method": "r²SCAN+U", "program": "our DFT code", "energy_above_hull_meV_per_atom": 0, "magnetic_order": "antiferromagnetic"}, "notes_on_the_results": {"notes": ["No conductivity was calculated, since the Boltzmann equation needs every phonon to be real.", "There are imaginary modes at 1 of the 8 wavevectors that were calculated. The lowest calculated mode is 57i cm⁻¹ at the zone-boundary point q = (1, 0, 0). It has 56% of its kinetic energy on Sr and 44% on O, and moves the atoms mostly along b. O moves furthest. So the crystal would distort at 0 K, unless zero-point motion prevents it. Heat can make such a structure stable, which harmonic phonons can't show."]}, "run_times": {"this_property": ["Our DFT code, r²SCAN+U single point, 151 runs (spin-polarised): from 19 s (20 atoms, 96 k-points) to 2.0 min (40 atoms, 48 k-points) on 16 vCPUs (AMD EPYC), summing to 3.2 h.", "Our DFT code, PBEsol+U single point, 4 runs (20 atoms, spin-polarised): from 11 s (24 k-points, light settings) to 18 s (36 k-points) on 4 vCPUs (AMD EPYC), summing to 58 s.", "Our DFT code, PBEsol+U single point (20 atoms, 150 k-points, spin-polarised): 23 s on 16 vCPUs (AMD EPYC).", "Our DFT code, PBEsol+U search for the lowest filling of the orbitals, 2 runs (20 atoms, 8 k-points, spin-polarised, light settings): 10 to 39 s each on 4 vCPUs (AMD EPYC).", "Our DFT code, PBEsol+U relaxation (20 atoms, 36 k-points, spin-polarised, 9 steps): 24 s on 16 vCPUs (AMD EPYC).", "Our DFT code, PBEsol+U single point with band energies, 2 runs (20 atoms, 150 k-points, spin-polarised): 36 s (bands at 53 k-points) and 45 s (bands at 131 k-points) on 16 vCPUs (AMD EPYC).", "Our DFT code, PBEsol+U DFPT permittivity and Born charges with their ground state (20 atoms, 90 k-points, further k-points of its own for the field's response, spin-polarised): 2.7 min on 16 vCPUs (AMD EPYC).", "phonopy, phonon spectrum and thermal properties from given force constants (10 atoms): 6 s on 4 vCPUs (AMD EPYC).", "phonopy, phonon density of states from given force constants (10 atoms): 3 s on 4 vCPUs (AMD EPYC).", "Together these used 53 vCPU-hours."]}}